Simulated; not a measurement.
{"formula": "BaAg2SiTe2Se2", "space_group": "C2", "property": "phonon spectrum", "method": {"name": "harmonic phonons by finite displacements in r²SCAN+rVV10", "program": "The DFT code for the forces and phonopy 4.13 for the dynamical matrices, with our own scripts for the force constants, their interpolation and the sums", "known_error": "In our tests of r²SCAN on insulators without moments, the highest optical frequency at Γ, without any longitudinal shift, was typically 1.3% from the measured one (91 crystals) and the entropy at 298 K 1.2% (62), with nine in ten within about 6 and 4%, but one soft polar mode was 30% too low. Those tests had phonopy's usual interpolation, and not this one, which hasn't been tested against measurement. It's least sure for the softest sound waves, which it can make too stiff or too soft, and so for the displacements, above all in layers, chains or molecules."}, "notes": ["The force constants are from frozen waves at 6 distinct wavevectors, on a superlattice that is at least 13 Å across.", "The LO–TO splitting is from Born charges and ε∞ found by perturbation theory with r²SCAN.", "The optical frequencies at Γ are without the shift of the longitudinal modes.", "The sums over the modes are given whether or not the crystal survives to each temperature, and leave out anharmonicity and thermal expansion.", "An instability between the calculated wavevectors could be missed, as could a weak one to a uniform strain.", "The Debye temperature is that of a Debye spectrum with the same mean frequency, and can lie far from the usual one, which rests on the sound waves.", "Wavevectors q are in the reciprocal axes of the conventional cell.", "The values leave out spin–orbit coupling.", "The remaining notes are on the crystal's structure and ground state.", "r²SCAN+rVV10 puts Cu's and Ag's filled d levels too high, so such a compound's gap is typically 0.6 to 1.1 eV too narrow, and can close."], "values": {"has_imaginary_modes": false, "highest_frequency_cm-1": 421, "optical_frequencies_at_gamma_cm-1": [32, 32, 40, 43, 46, 58, 79, 90, 94, 104, 106, 114, 118, 133, 140, 173, 179, 190, 353, 376, 409], "highest_longitudinal_frequency_at_gamma_cm-1": 421, "frequencies_at_zone_boundary_cm-1": {"q = (1/2, 1/2, 1/2)": [23, 29, 34, 36, 42, 46, 54, 58, 70, 76, 83, 89, 98, 100, 114, 129, 130, 139, 171, 176, 193, 360, 384, 416], "q = (1, 0, 0)": [23, 30, 30, 49, 52, 57, 59, 62, 65, 77, 85, 94, 97, 104, 106, 120, 129, 140, 176, 176, 192, 366, 388, 421], "q = (0, 0, 1/2)": [24, 32, 36, 40, 45, 49, 50, 52, 73, 75, 88, 89, 90, 110, 114, 119, 136, 139, 171, 181, 192, 363, 383, 412], "q = (1, 0, 1/2)": [29, 30, 35, 41, 43, 48, 53, 60, 66, 76, 83, 90, 98, 110, 112, 118, 134, 136, 175, 175, 194, 357, 383, 420], "q = (1/2, 1/2, 0)": [29, 34, 37, 38, 42, 45, 56, 61, 67, 77, 79, 86, 92, 103, 116, 128, 131, 141, 171, 177, 194, 359, 386, 417]}, "dispersion_cm-1": {"(ζ, 0, 0)": {"ζ = 0": [0, 0, 0, 32, 33, 41, 43, 46, 58, 82, 94, 95, 104, 108, 114, 118, 133, 146, 173, 179, 190, 359, 376, 416], "ζ = 1/4*": [14, 17, 25, 32, 35, 41, 43, 49, 62, 82, 90, 95, 100, 108, 116, 118, 134, 144, 173, 179, 190, 360, 378, 416], "ζ = 1/2*": [24, 26, 31, 38, 41, 45, 46, 63, 66, 77, 89, 92, 94, 103, 116, 121, 135, 140, 174, 179, 191, 362, 382, 418], "ζ = 3/4*": [25, 29, 30, 44, 49, 53, 54, 63, 71, 79, 84, 93, 95, 99, 113, 120, 131, 140, 175, 177, 192, 364, 387, 420], "ζ = 1": [23, 30, 30, 49, 52, 57, 59, 62, 65, 77, 85, 94, 97, 104, 106, 120, 129, 140, 176, 176, 192, 366, 388, 421]}, "(0, ζ, 0)": {"ζ = 0": [0, 0, 0, 32, 32, 40, 45, 47, 58, 79, 90, 97, 106, 109, 114, 118, 133, 140, 179, 179, 190, 353, 390, 409], "ζ = 1/4*": [16, 21, 35, 35, 42, 45, 46, 53, 57, 73, 85, 92, 100, 106, 111, 126, 136, 137, 177, 179, 192, 355, 389, 411], "ζ = 1/2*": [26, 28, 39, 39, 46, 50, 57, 60, 67, 71, 82, 83, 96, 105, 110, 130, 135, 136, 172, 176, 195, 359, 388, 416], "ζ = 3/4*": [25, 32, 34, 41, 45, 57, 57, 65, 65, 75, 81, 90, 101, 104, 116, 117, 132, 137, 174, 174, 195, 363, 388, 420], "ζ = 1": [23, 30, 30, 49, 52, 57, 59, 62, 65, 77, 85, 94, 97, 104, 106, 120, 129, 140, 176, 176, 192, 366, 388, 421]}, "(0, 0, ζ)": {"ζ = 0": [0, 0, 0, 32, 34, 40, 43, 46, 67, 85, 92, 94, 104, 109, 114, 118, 133, 144, 173, 180, 190, 362, 376, 409], "ζ = 1/8*": [10, 14, 21, 33, 36, 40, 44, 46, 66, 84, 90, 94, 102, 111, 114, 117, 133, 143, 173, 180, 190, 362, 377, 410], "ζ = 1/4*": [19, 25, 32, 34, 40, 45, 46, 50, 63, 81, 87, 94, 99, 111, 115, 117, 134, 141, 173, 180, 191, 363, 379, 411], "ζ = 3/8*": [23, 30, 34, 39, 42, 46, 49, 56, 66, 77, 86, 91, 95, 110, 115, 118, 135, 139, 172, 181, 192, 363, 382, 412], "ζ = 1/2": [24, 32, 36, 40, 45, 49, 50, 52, 73, 75, 88, 89, 90, 110, 114, 119, 136, 139, 171, 181, 192, 363, 383, 412]}}, "density_of_states": {"bin_width_cm-1": 25, "percent_of_modes": [2, 23, 14, 15, 11, 10, 4, 8, 0, 0, 0, 0, 0, 0, 4, 4, 4]}, "mean_frequency_cm-1": 127, "mean_frequency_by_element_cm-1": {"Ag": 67, "Ba": 75, "Si": 344, "Te": 102, "Se": 131}, "debye_temperature_of_the_mean_frequency_K": 244, "widest_gap_cm-1": 158, "branch_groups": [{"branches": 18, "range_cm-1": [0, 146], "kinetic_energy_percent": {"Te": 30, "Ag": 29, "Se": 23, "Ba": 17}}, {"branches": 2, "range_cm-1": [171, 182], "kinetic_energy_percent": {"Se": 50, "Ag": 40}}, {"branches": 1, "range_cm-1": [190, 195], "kinetic_energy_percent": {"Se": 63, "Te": 29}}, {"branches": 1, "range_cm-1": [353, 366], "kinetic_energy_percent": {"Si": 89, "Te": 10}}, {"branches": 1, "range_cm-1": [376, 390], "kinetic_energy_percent": {"Si": 84, "Se": 12}}, {"branches": 1, "range_cm-1": [409, 421], "kinetic_energy_percent": {"Si": 82, "Se": 17}}], "zero_point_energy_meV_per_atom": 23.7, "vibrational_free_energy_meV_per_atom": {"50 K": 22, "100 K": 13, "200 K": -18, "298 K": -59, "600 K": -231, "1000 K": -518}, "vibrational_entropy_J_per_K_mol_atoms": {"50 K": 10.4, "100 K": 21.7, "200 K": 36.2, "298 K": 45.5, "600 K": 62.4, "1000 K": 75.1}, "isochoric_heat_capacity_J_per_K_mol_atoms": {"50 K": 13.2, "100 K": 18.9, "200 K": 22.6, "298 K": 23.7, "600 K": 24.6, "1000 K": 24.8}, "isochoric_specific_heat_at_298_K_J_per_g_K": 0.239, "mean_on_site_force_constant_N_per_m": {"Ag": 45, "Ba": 52, "Si": 214, "Te": 105, "Se": 109}, "rms_displacement_along_one_axis_at_298_K_Å": {"Ag": 0.204, "Ba": 0.13, "Si": 0.11, "Te": 0.125, "Se": 0.126}, "rms_displacement_along_one_axis_at_0_K_Å": {"Ag": 0.059, "Ba": 0.044, "Si": 0.05, "Te": 0.042, "Se": 0.048}, "rms_displacement_by_axis_at_298_K_Å": {"Ag": {"a": 0.215, "b": 0.159, "c": 0.213}, "Ba": {"a": 0.115, "b": 0.137, "c": 0.13}, "Si": {"a": 0.113, "b": 0.103, "c": 0.111}, "Te": {"a": 0.134, "b": 0.12, "c": 0.125}, "Se": {"a": 0.118, "b": 0.115, "c": 0.123}}}, "structure": {"cell": {"a": 11.033, "b": 7.252, "c": 7.375, "beta": 129.48}, "sites": [["Ag", "4c", 0.1809, 0, 0.6712], ["Ba", "2a", 0, 0.0465, 0], ["Si", "2b", 0, 0.4889, 0.5], ["Te", "4c", 0.1448, 0.6968, 0.8532], ["Se", "4c", 0.1678, 0.3163, 0.4889]], "relaxed_in": "r²SCAN+rVV10", "starting_structure": "a calculated one from the Open Quantum Materials Database"}, "ground_state": {"method": "r²SCAN+rVV10", "program": "dft", "energy_above_hull_meV_per_atom": 47, "magnetic_order": "none"}, "notes_on_the_results": {"notes": ["For the interpolation, each force constant, apart from the dipoles' part, which is summed by Ewald's method, is shared among its pair's periodic images, with weights that fall as the seventh power of their distance, and the shares are then adjusted to meet Born and Huang's conditions of rotational invariance and zero stress. That leaves the modes at the superlattice's own wavevectors as they were calculated.", "The zone's boundary is listed only where a wave doubles the cell. The softest mode there has 66% of its kinetic energy on Ag, 21% on Te and 10% on Se. Ag moves furthest.", "The dispersion's lines are in the reciprocal axes of the conventional cell, and run from Γ up to the wave that doubles the primitive cell. A point with * is interpolated, which is least sure for the lowest branches, and can make a real mode imaginary, or an imaginary one real. At ζ = 0 the longitudinal modes have their shift for that direction."]}, "run_times": {"this_property": ["r²SCAN+rVV10 single point, 114 runs: from 11 s (8 atoms, 256 k-points) to 73 s (16 atoms, 128 k-points) on 16 vCPUs, summing to 50 min.", "r²SCAN DFPT permittivity and Born charges with their ground state (8 atoms, 180 k-points, further k-points of its own for the field's response): 1.7 min on 16 vCPUs (AMD EPYC).", "phonopy, phonon spectrum and thermal properties from given force constants (8 atoms): 3 s on 4 vCPUs (AMD EPYC).", "phonopy, phonon spectrum and thermal properties from given force constants (8 atoms): 17 s on 1 vCPU (Intel Xeon).", "phonopy, phonon density of states from given force constants (8 atoms): 7 s on 1 vCPU (Intel Xeon).", "phonopy, phonon dispersion from given force constants (8 atoms): 1 s on 1 vCPU (Intel Xeon).", "Together these used 14 vCPU-hours."]}}